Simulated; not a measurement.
{"formula": "MgMn5S8", "space_group": "I-4m2", "property": "band gap", "method": {"name": "HSE06, without phonons or spin–orbit coupling", "program": "dft", "known_error": "In our tests HSE06 left no gap in two magnets that are measured to have one of about 1 eV or more."}, "notes": ["The calculation keeps the crystal's symmetry, so it could miss a gap that needs orbitals or charges to order, or atoms to pair.", "The remaining notes are on the crystal's structure and ground state.", "Without a U, r²SCAN can turn an insulating sulfide or selenide with moments into a metal, as r²SCAN did GaV₄S₈ in our tests, though most such metals had no gap in HSE06 either.", "r²SCAN can give a metal moments that are too large, or that the real one lacks, and can choose the wrong order.", "r²SCAN's large moments on Mn made several metals' volumes over 5% too large in our tests."], "caution": "The crystal's structure or ground state is in some doubt; see the notes after the results.", "structure": {"cell": {"a": 7.434, "c": 9.643}, "sites": [["Mg", "2a", 0, 0, 0], ["Mn", "2c", 0, 0.5, 0.25], ["Mn", "8i", 0.2504, 0, 0.3751], ["S", "8i", 0.2273, 0, 0.6197], ["S", "8i", 0.2763, 0, 0.1323]], "relaxed_in": "r²SCAN", "starting_structure": "a calculated one from the Alexandria database"}, "values": {"band_gap_eV": 0.0}, "ground_state": {"method": "r²SCAN", "program": "dft", "energy_above_hull_meV_per_atom": 48, "band_gap_eV": 0.0, "magnetic_order": "ferrimagnetic", "kind_of_order_is_decided_in_this_method": false}, "notes_on_the_results": {"notes": ["Neither spin has a gap at the Fermi level in HSE06.", "The remaining notes are on the crystal's structure and ground state.", "The crystal's relaxation began in space group F-43m with 14 atoms in the primitive cell, and didn't keep that symmetry.", "The magnetic order is undecided, since the lowest states are too close to rank with confidence.", "Against the structure on which the magnetic orders were first compared, the lowest one's relaxation strains the crystal by up to 6.3% and shifts atoms by up to 0.06 Å."]}, "run_times": {"this_property": ["HSE06 single point with band energies (14 atoms, 4×4×4 k-mesh, bands at 8 k-points, spin-polarised): 76 s on 16 vCPUs (AMD EPYC).", "HSE06 single point with band energies (14 atoms, 4×4×4 k-mesh, bands at 8 k-points, spin-polarised): 63 s on 32 vCPUs (AMD EPYC).", "PBEsol+U single point, 2 runs (14 atoms, 2×2×2 k-mesh, spin-polarised): 8 to 9 s each on 4 vCPUs (AMD EPYC).", "PBEsol+U search for the lowest filling of the orbitals (14 atoms, 2×2×2 k-mesh, spin-polarised, light settings): 12 s on 4 vCPUs (AMD EPYC).", "Together these used 56 vCPU-minutes."]}}